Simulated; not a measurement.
{"formula": "Sc2RhGa3", "space_group": "P6_3/mmc", "property": "relaxed structure and formation energy", "method": {"name": "r²SCAN", "program": "dft", "known_error": "On alloys and other crystals with few anions or none in our tests, it missed measured formation enthalpies by 0.05 eV per atom and volumes by 1.5% on average. Its competing phases and elements may have used any of our builds. Put on one zero, their energies agreed within 0.13 meV per atom in nine of ten, but about one magnetic run in fifty ended in another state."}, "notes": ["A learned potential took the relaxation's first steps, and DFT finished it. No distortion of lower symmetry was looked for, except any that an order of spins or orbitals brings, so the crystal may be unstable against one.", "The hull is built from a list of measured and predicted phases of these elements, in the same method. Most of those were relaxed by a learned potential and then loosely by DFT, which in a few left the potential's cell as it was.", "In our tests the cohesive energies of 22 transition metals missed by 0.4 eV per atom on average, and a compound carries its elements' errors in proportion.", "The states at the Fermi level are averaged over about 0.1 eV.", "The formation energy is relative to hcp Sc (ferromagnetic in r²SCAN, unlike the real metal; the moments lower that metal by about 40 meV per Sc atom), fcc Rh and α-Ga.", "Our list of phases has no other structure of this formula, so none was compared."], "caution": "Some of these results are doubtful; see the notes after them.", "values": {"formation_energy_eV_per_atom": -0.812, "energy_above_hull_meV_per_atom": 36, "cohesive_energy_eV_per_atom": 4.48, "band_gap_eV": 0.0, "states_at_fermi_level_per_eV_per_atom": 0.25, "unenhanced_sommerfeld_coefficient_mJ_per_K2_per_mol_of_atoms": 0.59, "density_g_per_cm3": 6.69, "volume_Å3_per_atom": 16.62, "magnetic_order": "ferrimagnetic", "kind_of_order_is_decided_in_this_method": false, "net_moment_μB_per_formula_unit": 0.31, "dimensions_of_bonding": 3, "is_polar": false, "nearest_neighbours_Å": {"Rh–Ga": 2.59, "Sc–Ga": 2.95}, "neighbours": {"Sc": "9 Ga (3 at 2.95 and 6 at 3.09 Å), 3 Rh at 3.07 Å and 4 Sc (3 at 3.17 and 1 at 3.24 Å)", "Rh": "6 Ga at 2.59 Å and 6 Sc at 3.07 Å [icosahedron]", "Ga": "2 Rh at 2.59 Å, 4 Ga (2 at 2.60 and 2 at 2.66 Å) and 6 Sc (2 at 2.95 and 4 at 3.09 Å) [icosahedron]"}, "lowest_mixture_of_other_formulas": [{"formula": "Sc3RhGa5", "space_group": "P-62m", "share_of_atoms": 0.667, "formation_energy_eV_per_atom": -0.812, "structure_is_by_analogy": true}, {"formula": "Sc6Rh5Ga7", "space_group": "P6_3/mcm", "share_of_atoms": 0.333, "formation_energy_eV_per_atom": -0.919, "structure_is_by_analogy": true}], "energy_above_that_mixture_meV_per_atom": 36}, "structure": {"cell": {"a": 5.26, "c": 8.326}, "sites": [["Sc", "4f", "1/3", "2/3", 0.0555], ["Rh", "2a", 0, 0, 0], ["Ga", "6h", 0.8312, 0.6624, 0.25]], "relaxed_in": "r²SCAN", "before_relaxation": {"source": "a calculated one from the Open Quantum Materials Database", "space_group": "P6_3/mmc", "cell": {"a": 5.295, "c": 8.383}, "sites": [["Sc", "4f", "1/3", "2/3", 0.0531], ["Rh", "2a", 0, 0, 0], ["Ga", "6h", 0.8311, 0.6622, 0.25]]}}, "notes_on_the_results": {"notes": ["The relaxed crystal is itself among the listed phases, one from OQMD.", "The magnetic order is undecided, since the lowest states are too close to rank with confidence. DFT often gives a metal weak moments that the real one lacks, so this one's may not be real.", "Its electrons could fill whole bands, but these overlap the next by at least 0.86 eV."]}, "run_times": {"relaxation_and_ground_state": ["The learned potential PET-MAD, first guess at the structure, which DFT may not use (12 atoms): 17 s on 4 vCPUs (AMD EPYC).", "r²SCAN single point, 9 runs (12 atoms): from 8 s (245 k-points, light settings) to 41 s (245 k-points, spin-polarised, light settings) on 4 vCPUs (AMD EPYC), summing to 3.2 min.", "r²SCAN single point, 3 runs (spin-polarised): from 17 s (12 atoms, 600 k-points) to 56 s (24 atoms, 120 k-points, light settings) on 16 vCPUs (AMD EPYC), summing to 2.1 min.", "r²SCAN relaxation, 2 runs (12 atoms, 245 k-points): 8 s (4 steps) and 14 s (spin-polarised, 5 steps) on 16 vCPUs (AMD EPYC).", "r²SCAN single point with band energies (12 atoms, 600 k-points, bands at 125 k-points, spin-polarised): 19 s on 16 vCPUs (AMD EPYC).", "Together these used 59 vCPU-minutes."]}}